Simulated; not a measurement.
{"formula": "MgPt2Al9", "space_group": "I4_1/amd", "property": "electric field gradients and quadrupole couplings", "method": {"name": "r²SCAN", "program": "dft", "known_error": "These runs use's own PAW data, which differ from the ground state's."}, "notes": ["The gradients are for atoms at rest. Vzz is the tensor's principal value of largest size. A coupling is the size of eQVzz/h, for the isotope's tabulated quadrupole moment Q (Stone, IAEA, INDC(NDS)-0833, 2021). A site's number counts its element's sites in the structure's order.", "Spin–orbit coupling is left out, which can move the gradients at and beside Pt. In our tests it moved some heavy elements' by next to nothing, and Bi's in Bi₂Se₃ by over half.", "We haven't compared a gradient at Pt with measurement, so the known error doesn't cover it."], "caution": "Some of these results are doubtful; see the notes after them.", "values": {"sites": {"Mg": {"Vzz_1e21_V_per_m2": -0.57, "asymmetry": 0.0, "isotope": "25Mg", "quadrupole_coupling_size_MHz": 2.74, "highest_NQR_line_MHz": 0.823}, "Pt": {"Vzz_1e21_V_per_m2": 6.23, "asymmetry": 0.96, "Vzz_axis": "at 55° to its shortest bond (to Al)"}, "Al1": {"Vzz_1e21_V_per_m2": 0.56, "asymmetry": 0.0, "isotope": "27Al", "quadrupole_coupling_size_MHz": 1.97, "highest_NQR_line_MHz": 0.592}, "Al2": {"Vzz_1e21_V_per_m2": 1.26, "asymmetry": 0.95, "isotope": "27Al", "quadrupole_coupling_size_MHz": 4.46, "highest_NQR_line_MHz": 1.19}}}, "structure": {"origin_choice": 2, "cell": {"a": 10.917, "c": 6.704}, "sites": [["Mg", "4a", 0, 0.75, 0.125], ["Pt", "8d", 0, 0, 0.5], ["Al", "4b", 0, 0.25, 0.375], ["Al", "32i", 0.1205, 0.0571, 0.1734]], "relaxed_in": "r²SCAN", "starting_structure": "a guess, made by putting other elements into a known structure and scaling its cell"}, "ground_state": {"method": "r²SCAN", "program": "dft", "energy_above_hull_meV_per_atom": 114, "magnetic_order": "none"}, "notes_on_the_results": {"notes": ["By Löwdin's projections in the DFT code, Pt's d orbitals hold 8.99 electrons, and dxy + dx²−y² − (dxz + dyz)/2 − dz² is −0.10, with z along the axis of Vzz. These counts move charge from anions to cations, so they compare only between sites with like neighbours, and to about 0.03 electron. A positive imbalance makes Vzz more positive, but uneven p orbitals, which aren't counted, often outweigh it.", "The gradient at Pt is what is left of large parts that cancel.", "At Mg, Al1 and Al2, a coarser mesh of k-points may change the gradient by up to a quarter, or by 0.04 × 10²¹ V/m² where it is small.", "Where the asymmetry is near 1, Vzz's sign and axis say little."]}, "run_times": {"this_property": ["r²SCAN single point with electric field gradients (24 atoms, 500 k-points): 96 s on 4 vCPUs (Intel Xeon).", "r²SCAN single point with electric field gradients on a coarser k-mesh as a check (24 atoms, 256 k-points): 29 s on 4 vCPUs (AMD EPYC).", "r²SCAN single point (24 atoms, 256 k-points): 14 s on 16 vCPUs (Intel Xeon).", "Together these used 12 vCPU-minutes."]}}